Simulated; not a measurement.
{"formula": "Ti5CoSb2", "space_group": "I4/mcm", "property": "Mössbauer parameters", "of": {"nucleus": "121Sb"}, "method": {"name": "r²SCAN", "program": "dft", "known_error": "In our tests its isomer shifts missed 16 measured ones by 0.5 mm/s on average, and its quadrupole couplings missed 83 measured ones of various elements, three of them Sb's, by 10% in the median."}, "notes": ["The parameters are for atoms at rest. Velocities are for the γ ray of 37.13 keV. The coupling is eQVzz, for the ground level's tabulated quadrupole moment Q of −543 mb (Stone, IAEA, INDC(NDS)-0833, 2021).", "The hyperfine field rests on the calculated magnetic order, leaves out its orbital and dipolar parts, and isn't given as a value. At Sb in Pd₂MnSb it was 15% too large (Phys. Rev. C 13, OSTI 7362589).", "The isomer shift is against InSb, from the density at the nucleus by a straight line that is fitted to the measured shifts of 16 sites. In our tests that line put InSb itself at +0.47 mm/s, and not at zero. How well it ranks similar crystals hasn't been tested.", "Spin–orbit coupling is left out, which can move the gradients at and beside Sb. In our tests it moved some heavy elements' by next to nothing, and Bi's in Bi₂Se₃ by over half.", "The gradients are those of the magnetic state, whose order, uneven filling of the orbitals or slight distortion can give a site a gradient or an asymmetry that the structure's symmetry forbids.", "Where the asymmetry is near 1, the signs and Vzz's axis say little.", "The remaining notes are on the crystal's structure and ground state.", "r²SCAN puts the magnetic metals Cr, Fe and Co too low in energy beside many of their compounds, so one that has been made can seem unstable, most of all where that element is among its competing phases.", "r²SCAN can give a metal moments that are too large, or that the real one lacks, and can choose the wrong order."], "values": {"sites": {"Sb": {"isomer_shift_mm_per_s": 2.1, "quadrupole_coupling_mm_per_s": -6.14, "Vzz_1e21_V_per_m2": 14.0, "asymmetry": 0.81, "Vzz_axis": "along c", "contact_hyperfine_field_T": null}}}, "structure": {"cell": {"a": 10.383, "c": 5.136}, "sites": [["Ti", "4b", 0, 0.5, 0.25], ["Ti", "16k", 0.0698, 0.2019, 0], ["Co", "4a", 0, 0, 0.25], ["Sb", "8h", 0.164, 0.664, 0]], "relaxed_in": "r²SCAN", "starting_structure": "a calculated one from the Materials Project"}, "ground_state": {"method": "r²SCAN", "program": "dft", "energy_above_hull_meV_per_atom": 40, "magnetic_order": "ferromagnetic"}, "notes_on_the_results": {"notes": ["At Sb the calculation gives a contact hyperfine field of −14.5 T, counted as positive along the crystal's net spin moment.", "By Löwdin's projections, Sb's valence shell holds 1.53 s and 3.92 p electrons, of which the p orbital along the axis of Vzz holds 1.28 electrons, and the two across it 1.32 each on average. These counts move charge from anions to cations, so they compare only between sites with like neighbours, and to about 0.03 electron. In our tests an imbalance of under 0.2 electron followed the gradient poorly. In a few test crystals an s electron was worth about −19 mm/s of shift, and a p electron +1."]}, "run_times": {"this_property": ["r²SCAN single point with electric field gradients, 2 runs (16 atoms, spin-polarised): 55 s (320 k-points) and 87 s (648 k-points) on 16 vCPUs (Intel Xeon).", "r²SCAN single point (16 atoms, 320 k-points, spin-polarised): 29 s on 16 vCPUs (AMD EPYC).", "Together these used 46 vCPU-minutes."]}}